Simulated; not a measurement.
{"formula": "SrCa8As6", "space_group": "R-3", "property": "point defect", "of": {"defect": "As vacancy"}, "method": {"name": "HSE06 supercell at one k-point, with the atoms held where r²SCAN+rVV10 left them after a search in PBEsol, and corrected for its size", "program": "VASP 6.6.1, with our DFT code for the band gap and the permittivities, and pydefect 0.10.1 for the correction", "known_error": "Seven anion vacancies' levels were 0.5 eV from measured ones on average."}, "notes": ["Charges from +3 to +1 were calculated, in a supercell of 60 atoms whose images lie 12.0 Å apart. There, at one mean-value k-point, away from Γ, VASP relaxed six defect structures with PBEsol, and then, with r²SCAN+rVV10, the best at each charge that the defect held. A relaxation stops, often at its first step in the second functional, once it is predicted to gain under 4 meV more in the first or 8 meV in the second, and that gain is counted. One that runs out of steps may have up to 50 meV left. The size correction (after Kumagai and Oba) uses a static permittivity of 12.7 to 16.7 by axis.", "The remaining notes are on the crystal's structure and ground state.", "The gap in r²SCAN+rVV10 is typically 20 to 30% too narrow, by our tests."], "caution": "Some of these results are doubtful; see the notes after them.", "values": {"host_band_gap_eV": 2.05, "stable_charges": [2, 1, 0], "further_charges_may_be_stable": true, "transition_levels": [{"charges": "+2/+1", "above_valence_band_eV": 0.63, "below_conduction_band_eV": 1.41}, {"charges": "+1/0", "above_valence_band_eV": null, "below_conduction_band_eV": null}]}, "structure": {"cell": {"a": 8.282, "c": 21.805}, "sites": [["Sr", "3a", 0, 0, 0], ["Ca", "6c", 0, 0, 0.333], ["Ca", "18f", 0.0006, 0.335, 0.7816], ["As", "18f", 0.0008, 0.3375, 0.9224]], "relaxed_in": "r²SCAN+rVV10", "starting_structure": "a calculated one from the Alexandria database"}, "ground_state": {"method": "r²SCAN+rVV10", "program": "our DFT code", "energy_above_hull_meV_per_atom": 20, "magnetic_order": "none"}, "notes_on_the_results": {"notes": ["VASP then ran HSE06 on three of the defect's structures and on the perfect cell, with the atoms held. Those are the states that were stable in r²SCAN or might become so, and the hybrid hasn't tested any other charge. The valence-band top is the perfect cell's highest level, moved by r²SCAN's step from its k-point to the true top, and the gap of 2.0 eV is HSE06's by our DFT code.", "As the Fermi level rises through the gap, the defect's charge goes from +2 to +1, then 0. (+2/+1) lies 0.63 eV above the valence-band top and 1.41 eV below the conduction-band bottom. (+1/0) isn't settled: at a charge of 0, its electron might trap itself in so polar a crystal, and no distortion that would trap it was calculated. It isn't known whether the defect can turn negative.", "Counting from the valence-band top, the study from r²SCAN+rVV10's energies, in the same gap, has (+2/+1) at 0.65 eV; (+1/0) not settled.", "At a charge of +2, with one unpaired electron and 51% of the atoms' spin on three Ca and three As, its 6 nearest Ca (at first 2.86 to 3.23 Å away) move by up to 0.8 Å outwards and 0.1 Å inwards, and its nearest Sr (at first 3.27 Å away) moves about 0.15 Å outwards. At a charge of +1, its 6 nearest Ca (at first 2.86 to 3.23 Å away) move by up to 0.6 Å outwards and 0.2 Å inwards, and its nearest Sr (at first 3.27 Å away) moves about 0.1 Å outwards."]}, "run_times": {"this_property": ["Our DFT code, r²SCAN single point, 2 runs (15 atoms): 11 s (3×3×3 k-mesh) and 18 s (98 k-points) on 4 vCPUs (AMD EPYC).", "Our DFT code, r²SCAN single point with band energies, 2 runs (15 atoms, 3×3×3 k-mesh): 10 s (bands at 31 k-points) and 11 s (bands at 44 k-points) on 16 vCPUs (AMD EPYC).", "Our DFT code, r²SCAN single point with band energies (15 atoms, 3×3×3 k-mesh, bands at 7 k-points): 15 s on 4 vCPUs (AMD EPYC).", "Our DFT code, HSE06 single point with band energies (15 atoms, 3×3×3 k-mesh, bands at 4 k-points): 1.8 min on 16 vCPUs (AMD EPYC).", "Our DFT code, r²SCAN single point with band energies (15 atoms, 4×4×4 k-mesh, bands at 4 k-points): 9 s on 4 vCPUs (AMD EPYC).", "Our DFT code, r²SCAN DFPT Γ-point phonons, permittivity and Born charges with their ground state (15 atoms, 50 k-points, further k-points of its own for the field's response): 70 s on 16 vCPUs (Intel Xeon).", "pydefect, finite-size charge corrections, 12 runs: 2 to 3 s each on 4 vCPUs (AMD EPYC), summing to 32 s.", "Its runs, timed or not, include those on the perfect crystal, and the semilocal search for the defect's structures."]}}